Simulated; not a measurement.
{"property": "migration barrier of a dopant or an impurity", "host": "Cu2O", "host_structure": "cuprite", "guest": "Pd", "defect": "interstitial Pd", "charge": 0, "unpaired_electrons": 0, "choice_of_charge": "A rough first look in r²SCAN tried the charges +2, +1 and 0. This one was taken as the lowest of those over part of the gap. It needn't be the stable one at a given Fermi level.", "definition": "The highest point of the lowest path that was found on which the guest can travel without end in at least one direction, counted from the defect's lowest form (a form is a relaxed local minimum), at a fixed charge and spin. As for diffusion in equilibrium, the path needn't pass through that form, though a guest that starts there has to get out of it first. The guest may take a host atom's site while that atom stays beside it (within 3.3 Å for the lowest form, unless the path has a lower one, and about 4.7 Å on the way, or 0.3 Å more in the larger cell). It leaves out the energy to form the defect, and any trapping at others.", "method": "Plane-wave PAW DFT in our DFT code, on the host's r²SCAN lattice, with the supercell fixed and all atoms free. Forms were relaxed from many starts and joined by climbing-image elastic bands, in r²SCAN at 420 eV, in 96 sites with one mean-value k-point. The search then went on from its low forms and hops in 192 sites with one mean-value k-point. In all it took 194 relaxations and 142 bands in r²SCAN. r²SCAN's barrier is from single points on the deciding structures, at 520 eV with 2×2×2 k-points. HSE06's adds to each of those the change from r²SCAN to HSE06 in the 96-site cell, where both relaxed the forms and the bands. HSE06 had no search of its own. The barrier has no spin polarisation. Single points at 420 eV, with the searches' k-points, then tested the lowest form and the highest saddle against r²SCAN's triplet and, if that lay under 2.5 eV above, against a start with opposite spins. Warnings about magnetism can come from those. There is no zero-point, thermal, spin–orbit or added dispersion term.", "known_errors": "Against measured barriers of interstitials, r²SCAN missed 13 in covalent semiconductors, mostly silicon, by 0.11 eV on average (at worst 0.75 too low); 5 of H, Li and He in TiO₂, SnO₂ and In₂O₃ by 0.42 eV on average (at worst 1.15 too low); and 10 loosely measured ones, most in nitrides, by 0.43 eV on average (at worst 1.15 too low). HSE06 did about as well. None was of a halogen or in HfO₂, ZrO₂ or Al₂O₃, and a measured barrier can include trapping or be along a harder direction. The search can miss a lower form or path. A second one, with other random starts and twice the effort, moved 3 of 97 barriers by over 0.1 eV. VASP, on the same structures, came within 0.02 eV of 18 r²SCAN barriers of closed-shell defects in hosts with a gap, on average, and 0.11 at worst.", "migration_barrier_eV": {"r2SCAN": 0.26, "HSE06": 0.27}, "r2SCAN_barrier_is_for_travel": "in all three dimensions", "directions": {"about": "These are r²SCAN's as relaxed, and those by extent count from form A. Directions and planes are in the conventional cell, and stand for their equivalents, which together may span more dimensions than one path does. All but the lowest had a lighter search, and so are upper bounds.", "r2SCAN_barriers_by_extent_of_travel_eV": {"in all three dimensions": 0.25}, "if_it_never_rests_on_a_host_site": {"r2SCAN_barrier_eV": 0.25, "from_a_form_whose_r2SCAN_energy_is_eV": 0.07, "which_is": "Pd between the sites. Nearest to the guest are 2 O at 2.25 Å and 6 Cu at 2.48 Å."}}, "path": {"about": "Structures and energies here are r²SCAN's as relaxed, before the final single points, and energies count from form A. A letter stands for all of a form's copies by symmetry, and a hop may be taken either way. Up to five of the lowest forms are listed, with those on the path. Other atoms than those named may lie well off their sites.", "forms": {"A": {"r2SCAN_energy_eV": 0.0, "is": "Pd 0.5 Å from a site of Cu, with a displaced Cu atom 2.3 Å from it. Nearest to the guest are 2 O at 2.08 to 2.09 Å and 1 Cu at 2.32 Å."}, "B": {"r2SCAN_energy_eV": 0.07, "is": "Pd between the sites. Nearest to the guest are 2 O at 2.25 Å and 6 Cu at 2.48 Å."}, "C": {"r2SCAN_energy_eV": 0.07, "is": "Pd 0.9 Å from a site of Cu, with a displaced Cu atom 2.4 Å from it. Nearest to the guest are 1 O at 2.15 Å and 5 Cu at 2.42 to 2.69 Å."}, "D": {"r2SCAN_energy_eV": 0.33, "is": "Pd on a site of Cu, with a displaced Cu atom 2.7 Å from it. Nearest to the guest are 2 O at 2.07 to 2.08 Å."}, "E": {"r2SCAN_energy_eV": 0.33, "is": "Pd between the sites, with a displaced O atom 2.1 Å from it. Nearest to the guest are 1 O at 2.14 Å and 5 Cu at 2.41 to 2.66 Å."}}, "hops": [{"hop": 1, "between": ["B", "A"], "largest_moves": "Pd by 1.9 Å and Cu by 1.6 Å", "r2SCAN_energies_along_it_eV": [0.07, 0.19, 0.09, 0.07, 0.08, 0.05, 0.0]}, {"hop": 2, "between": ["A", "A"], "largest_moves": "Cu by 2.4 Å and Pd by 0.7 Å", "r2SCAN_energies_along_it_eV": [0.0, 0.03, 0.13, 0.25, 0.13, 0.03, 0.0], "is_the_highest": true}], "a_sequence_of_hops_that_repeats": [1, 1, 2], "at_the_highest_saddle": "Nearest to the guest are 2 O at 2.08 Å and 1 Cu at 2.33 Å."}, "other_spins_with_energies_over_this_lowest_form": [{"unpaired_electrons": 2, "lowest_form_eV": {"r2SCAN_in_the_smaller_cell": 0.49}, "top_of_its_path_eV": {"r2SCAN_in_the_smaller_cell": 0.89}}], "r2SCAN_as_relaxed_by_sites_in_the_supercell_eV": {"96": 0.41, "192": 0.26, "96, for the larger cell's form and saddle": 0.37}, "structures": {"about": "The cells are the host's r²SCAN ones. The atoms are those within 4.5 Å of the guest, in Å from it, as r²SCAN relaxed them. The saddle needn't lie beside the lowest form.", "space_group": "Pn-3m (224)", "conventional_cell_ang": [[4.246, 0.0, 0.0], [0.0, 4.246, 0.0], [0.0, 0.0, 4.246]], "supercell_ang": [[8.491, 8.491, 8.491], [-8.491, 8.491, -8.491], [-8.491, 8.491, 8.491]], "lowest_form": ["Pd 0.00 0.00 0.00", "O -1.35 -1.35 -0.82", "O 1.19 1.19 1.23", "Cu -0.55 -0.57 2.18", "Cu -0.28 1.87 -1.96", "Cu 1.87 -0.28 -1.95", "Cu -2.33 1.74 0.29", "Cu 1.75 -2.34 0.28", "Cu 1.93 -0.16 2.25", "Cu -0.16 1.93 2.25", "Cu 2.11 2.11 -0.01", "Cu -2.42 -0.30 -1.85", "Cu -0.30 -2.43 -1.86", "O 0.80 0.80 -3.01", "O -1.38 2.87 -0.85", "O 2.88 -1.37 -0.85", "Cu -2.35 -2.36 0.35", "O -3.49 0.74 1.36", "O 0.75 -3.49 1.35", "Cu -2.86 -0.46 2.65", "Cu -0.46 -2.88 2.65", "Cu -0.32 3.96 0.19", "Cu 3.96 -0.32 0.20", "Cu -0.28 -0.29 -4.03", "O -1.50 -1.51 3.60"], "highest_saddle": ["Pd 0.00 0.00 0.00", "O -1.36 0.98 -1.24", "O 0.99 -1.35 1.24", "Cu -1.64 -1.66 0.01", "Cu 1.90 1.89 0.01", "Cu -0.32 1.82 2.07", "Cu 1.83 -0.32 -2.06", "Cu -0.24 1.97 -2.26", "Cu 1.98 -0.24 2.26", "Cu -2.42 1.85 -0.04", "Cu 1.85 -2.43 0.05", "Cu -2.40 -0.30 -2.06", "Cu -0.28 -2.40 2.07", "O 0.79 2.93 1.07", "O 2.94 0.79 -1.06", "Cu -2.46 -0.43 2.08", "Cu -0.41 -2.47 -2.08", "O -1.42 0.73 3.09", "O 0.75 -1.43 -3.09", "Cu -0.28 3.97 0.00", "Cu 3.98 -0.29 0.01", "O -3.54 -1.56 1.03", "O -1.54 -3.55 -1.03", "Cu -0.32 -0.40 -4.17", "Cu -0.38 -0.33 4.18"]}, "warnings_in_any_run_including_those_set_aside": {"cutoff_below_recommended": "The cutoff of 420 eV is below the recommended 500 eV.", "lost_moment": "An atom or the cell lost its initial magnetic moment.", "neb_end_point": "The first end point has a residual force of 0.0945 eV/Å, so the barrier from this end point is underestimated.", "neb_electronic_states": "The barrier may be based on energies from two different electronic states.", "changed_orbitals": "An atom's p, d or f electrons moved to other orbitals or atoms between two SCF runs.", "changed_spin": "The magnetic moment of an atom or the cell changed by 0.1 Bohr magnetons between two SCF runs.", "barrier_in_doubt": "The path is highest at an end point, so it has no barrier, to the accuracy of force_tolerance."}, "run_times": ["a first look at one charge, with several r²SCAN relaxations side by side, in our DFT code (97 atoms): 545 s on 16 vCPUs (AMD EPYC).", "a stretch of the search, which is many r²SCAN relaxations and elastic bands, in our DFT code, 12 runs (97 to 193 atoms): 806 to 7,301 s each on 16 vCPUs (AMD EPYC, Intel Xeon).", "r²SCAN single point, in our DFT code, 6 runs (97 atoms): 35 to 54 s each on 16 vCPUs (AMD EPYC, Intel Xeon).", "r²SCAN single point, at the higher cutoff and on the finer mesh, in our DFT code, 6 runs (193 atoms): 316 to 450 s each on 16 vCPUs (AMD EPYC).", "relaxations in r²SCAN and then in HSE06, in our DFT code, 2 runs (97 atoms): 185 to 214 s each on 16 vCPUs (AMD EPYC).", "elastic bands in r²SCAN and then in HSE06, with their ends' relaxations, in our DFT code, 4 runs (97 atoms): 990 to 1,686 s each on 16 vCPUs (AMD EPYC).", "HSE06 single point, in our DFT code (97 atoms): 114 s on 16 vCPUs (AMD EPYC).", "r²SCAN single points that test a closed shell against spin-polarised states, in our DFT code (193 atoms): 762 s on 16 vCPUs (AMD EPYC).", "r²SCAN and HSE06 single points that test a closed shell against spin-polarised states, in our DFT code, 2 runs (97 atoms): 626 to 849 s each on 16 vCPUs (AMD EPYC)."]}